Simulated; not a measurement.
{"formula": "Pd2CrTe6", "space_group": "C2/m", "property": "relaxed structure and formation energy", "method": {"name": "r²SCAN+rVV10", "program": "dft", "known_error": "On layered crystals in our tests, it missed measured formation enthalpies by 0.08 eV per atom and volumes by 1.9% on average. Its competing phases and elements may have used any of our builds. Put on one zero, their energies agreed within 0.13 meV per atom in nine of ten, but about one magnetic run in fifty ended in another state."}, "notes": ["A learned potential took the relaxation's first steps, and DFT finished it. No distortion of lower symmetry was looked for, except any that an order of spins or orbitals brings, so the crystal may be unstable against one.", "The values with spin–orbit coupling rest on a further run, with no atom moved and the spins started along c. All the others leave it out.", "The hull is built from a list of measured and predicted phases of these elements, in the same method. Most of those were relaxed by a learned potential and then loosely by DFT, which in a few left the potential's cell as it was.", "In our tests the cohesive energies of 22 transition metals missed by 0.4 eV per atom on average, and a compound carries its elements' errors in proportion.", "The states at the Fermi level are averaged over about 0.1 eV.", "A label such as Te1 counts that element's sites, in the structure's order.", "Our list of phases has no other structure of this formula, so none was compared.", "r²SCAN+rVV10 can give a metal moments that are too large, or that the real one lacks, and can choose the wrong order."], "caution": "Some of these results are doubtful; see the notes after them.", "values": {"formation_energy_eV_per_atom": -0.312, "energy_above_hull_meV_per_atom": 48, "cohesive_energy_eV_per_atom": 3.39, "band_gap_eV": 0.0, "states_at_fermi_level_per_eV_per_atom": 0.32, "unenhanced_sommerfeld_coefficient_mJ_per_K2_per_mol_of_atoms": 0.76, "density_g_per_cm3": 7.08, "volume_Å3_per_atom": 26.84, "magnetic_order": "ferromagnetic", "kind_of_order_is_decided_in_this_method": false, "net_moment_μB_per_formula_unit": 2.78, "formation_energy_with_spin_orbit_eV_per_atom": -0.316, "band_gap_with_spin_orbit_eV": 0.0, "states_at_fermi_level_with_spin_orbit_per_eV_per_atom": 0.26, "dimensions_of_bonding": 2, "is_polar": false, "nearest_neighbours_Å": {"Pd–Te": 2.67, "Cr–Te": 2.71}, "neighbours": {"Pd": "6 Te at 2.67 to 2.70 Å [PdTe₆ octahedron, angles 84 to 96°]", "Cr": "6 Te (2 at 2.71 and 4 at 2.72 Å) [CrTe₆ octahedron, angles 86 to 94°]", "Te1": "3 Pd (1 at 2.67 and 2 at 2.68 Å)", "Te2": "2 Pd at 2.69 Å and 1 Cr at 2.71 Å", "Te3": "1 Pd at 2.70 Å and 2 Cr at 2.72 Å"}, "shortest_distances_of_other_pairs_Å": {"Pd–Cr": 3.88, "Pd–Pd": 3.94, "Cr–Cr": 3.98}, "lowest_mixture_of_other_formulas": [{"formula": "PdTe2", "space_group": "P-3m1", "share_of_atoms": 0.667, "formation_energy_eV_per_atom": -0.349, "structure_is_from": "the Materials Project"}, {"formula": "Cr5Te8", "space_group": "C2/m", "share_of_atoms": 0.289, "formation_energy_eV_per_atom": -0.442, "structure_is_from": "the Materials Project"}, {"formula": "Te", "share_of_atoms": 0.044}], "energy_above_that_mixture_meV_per_atom": 48}, "structure": {"cell": {"a": 12.149, "b": 3.981, "c": 12.393, "beta": 126.29}, "sites": [["Pd", "4i", 0.3336, 0, 0.6688], ["Cr", "2a", 0, 0, 0], ["Te", "4i", 0.0965, 0, 0.4241], ["Te", "4i", 0.2445, 0, 0.2435], ["Te", "4i", 0.4212, 0, 0.09]], "relaxed_in": "r²SCAN+rVV10", "before_relaxation": {"source": "a calculated one from the Alexandria database", "space_group": "C2/m", "cell": {"a": 11.869, "b": 4.169, "c": 11.768, "beta": 118.93}, "sites": [["Pd", "4i", 0.3367, 0, 0.6689], ["Cr", "2a", 0, 0, 0], ["Te", "4i", 0.1096, 0, 0.4456], ["Te", "4i", 0.2291, 0, 0.224], ["Te", "4i", 0.4357, 0, 0.1074]]}}, "notes_on_the_results": {"notes": ["Through its 6 Te, Pd shares edges with 4 Pd and 2 Cr. Through its 6 Te, Cr shares edges with 4 Pd and 2 Cr.", "The strongest bonds, judged by their lengths, form layers, and the shortest contact between those is Te–Te at 3.62 Å.", "The formation energy is relative to fcc Pd (ferromagnetic in r²SCAN+rVV10, unlike the real metal; the moments lower that metal by about 10 meV per Pd atom), antiferromagnetic bcc Cr and trigonal Te.", "The magnetic order is undecided, since an opposed order that is relaxed from the starting structure is too close to parallel spins to rank.", "A state with opposed spins, in a cell of another shape, lies about as low, and the real crystal may be in it."]}, "run_times": {"relaxation_and_ground_state": ["The learned potential PET-OMat, first guess at the structure, which DFT may not use (9 atoms): 9 s on 4 vCPUs (Intel Xeon).", "r²SCAN+rVV10 single point (9 atoms, 40 k-points, spin-polarised): 18 s on 4 vCPUs (AMD EPYC).", "r²SCAN+rVV10 single point, 13 runs (spin-polarised, light settings): from 10 s (9 atoms, 200 k-points) to 89 s (36 atoms, 72 k-points) on 16 vCPUs (AMD EPYC), summing to 5.5 min.", "r²SCAN+rVV10 relaxation, 7 runs (spin-polarised): from 31 s (9 atoms, 180 k-points, 6 steps) to 72 s (9 atoms, 512 k-points, 6 steps) on 16 vCPUs (AMD EPYC), summing to 6.4 min.", "r²SCAN+rVV10 single point with band energies (9 atoms, 512 k-points, bands at 282 k-points, spin-polarised): 53 s on 16 vCPUs (AMD EPYC).", "r²SCAN+rVV10 single point with density of states (9 atoms, 108 k-points, 864-point k-mesh for the density of states, spin-polarised): 31 s on 16 vCPUs (AMD EPYC).", "r²SCAN+rVV10+SOC single point with density of states (9 atoms, 108 k-points, 864-point k-mesh for the density of states): 78 s on 16 vCPUs (AMD EPYC).", "Together these used 3.9 vCPU-hours."]}}